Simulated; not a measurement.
{"formula": "SrMg11Ag", "space_group": "C2/m", "property": "orbital make-up of the electronic states", "method": {"name": "r²SCAN, with Löwdin's projections of the states", "program": "our DFT code", "known_error": "In our tests on 61 crystals, our DFT code and VASP agreed within 0.05 eV on a centre and 1 point on a share nine times in ten, but another choice of orbitals often changes a share by 10 to 60% of itself, and typically moves a centre by 0.1 eV, or by 0.3 for an early metal's d and 0.7 for a metal's p."}, "notes": ["Our DFT code projects the states on free atoms' orbitals, made orthogonal by Löwdin's method, and our own script averages over energy, so counts and shares are approximate.", "A shell's centre is the mean energy of the middle 80% of its filled states, over all its element's atoms, and its marks are the means around their 10% and 90% points. Its count includes its share of the bonds, so a formally empty shell has one too.", "Energies are from the Fermi level, and states are counted down to −12 eV. A shell may have gaps between its marks, so its centre is a mean and needn't be a level. Weight in a distant band can pull a mark far out, and the centre too.", "Densities of states are of both spins, and are converged to about 5%, except beside narrow peaks and in dips. Those at the Fermi level are averaged over about 0.1 eV, so beside a steep edge they take in its tail.", "The empty d shell of Sr is projected on for the shares, and not for the counts.", "The d shell of Sr is wide enough to take in part of the neighbours' states, so its weight at the Fermi level can be too high."], "caution": "Some of these results are doubtful; see the notes after them.", "structure": {"cell": {"a": 5.783, "b": 14.665, "c": 7.82, "beta": 110.49}, "sites": [["Sr", "2a", 0, 0, 0], ["Mg", "2c", 0, 0, 0.5], ["Mg", "4e", 0.25, 0.25, 0], ["Mg", "8j", 0.1015, 0.3932, 0.2237], ["Mg", "8j", 0.1795, 0.1745, 0.3587], ["Ag", "2d", 0, 0.5, 0.5]], "relaxed_in": "r²SCAN", "starting_structure": "a calculated one from the Alexandria database"}, "values": {"filled_shells": {"Ag 4d": {"electrons_per_atom": 9.9, "centre_eV": -5.22, "lower_mark_eV": -5.4, "upper_mark_eV": -4.8}}, "states_at_the_fermi_level_per_eV_per_atom": 0.48, "mean_states_per_eV_per_atom_in_ranges_from_the_fermi_level": {"−1.5 to 0 eV": 0.44, "−0.3 to 0 eV": 0.52, "0 to 0.3 eV": 0.36, "0 to 1.5 eV": 0.36}, "shares_at_the_fermi_level_percent": {"Sr 4d": 23, "Ag 4d": 1, "the rest": 77}, "states_at_the_fermi_level_per_eV_per_atom_of_its_element": {"Sr 4d": 1.42, "Ag 4d": 0.031}}, "ground_state": {"method": "r²SCAN", "program": "our DFT code", "energy_above_hull_meV_per_atom": 9, "magnetic_order": "none"}, "notes_on_the_results": {"notes": ["Within 1.5 eV of the Fermi level the density of states, per eV and atom and averaged over about 0.1 eV, is highest (0.54) at −0.20 eV. Within 1.5 eV of the Fermi level it is lowest (0.30) at +0.75 eV.", "The rest of the states lies in shells that aren't named, such as most elements' outer s, or in no orbital, as between the atoms. At the Fermi level it is so large that the named shells are a poor description. Most metals' empty p shells aren't projected on, so their neighbours' counts and shares take in part of that weight."]}, "run_times": {"this_property": ["Our DFT code, r²SCAN single point with density of states, 2 runs (13 atoms, 245 k-points, 1,521-point k-mesh for the density of states): 63 to 65 s each on 16 vCPUs (AMD EPYC).", "Of these, the runs added for the analysis of the shells (methods run: r²SCAN) used 17 vCPU-minutes.", "Of these, the runs added for the analysis of the Fermi level (methods run: r²SCAN) used 17 vCPU-minutes.", "A calculation may also rest on runs that weren't added for it."]}}